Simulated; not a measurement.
{"formula": "NiCu2Au", "space_group": "I-4m2", "property": "orbital make-up of the electronic states", "method": {"name": "r²SCAN, with Löwdin's projections of the states", "program": "our DFT code", "known_error": "In our tests on 61 crystals, our DFT code and VASP agreed within 0.05 eV on a centre and 1 point on a share nine times in ten, but another choice of orbitals often changes a share by 10 to 60% of itself, and typically moves a centre by 0.1 eV, or by 0.3 for an early metal's d and 0.7 for a metal's p."}, "notes": ["Our DFT code projects the states on free atoms' orbitals, made orthogonal by Löwdin's method, and our own script averages over energy, so counts and shares are approximate.", "A shell's centre is the mean energy of the middle 80% of its filled states, over all its element's atoms, and its marks are the means around their 10% and 90% points. Its count includes its share of the bonds, so a formally empty shell has one too.", "Energies are from the Fermi level, and states are counted down to −12 eV. A shell may have gaps between its marks, so its centre is a mean and needn't be a level. Weight in a distant band can pull a mark far out, and the centre too.", "Densities of states are of both spins, and are converged to about 5%, except beside narrow peaks and in dips. Those at the Fermi level are averaged over about 0.1 eV, so beside a steep edge they take in its tail.", "The rest of the states lies in shells that aren't named, such as most elements' outer s, or in no orbital, as between the atoms. Most metals' empty p shells aren't projected on, so their neighbours' counts and shares take in part of that weight.", "These states are calculated without spin–orbit coupling, which would split Au 5d."], "structure": {"cell": {"a": 3.727, "c": 7.328}, "sites": [["Ni", "2a", 0, 0, 0], ["Cu", "2b", 0, 0, 0.5], ["Cu", "2c", 0, 0.5, 0.25], ["Au", "2d", 0, 0.5, 0.75]], "relaxed_in": "r²SCAN", "starting_structure": "a calculated one from the Alexandria database"}, "values": {"filled_shells": {"Ni 3d": {"electrons_per_atom": 9.0, "centre_eV": -1.11, "lower_mark_eV": -3.3, "upper_mark_eV": -0.4}, "Cu 3d": {"electrons_per_atom": 9.8, "centre_eV": -2.69, "lower_mark_eV": -4.4, "upper_mark_eV": -1.5}, "Au 5d": {"electrons_per_atom": 9.7, "centre_eV": -5.14, "lower_mark_eV": -6.3, "upper_mark_eV": -2.1}}, "states_at_the_fermi_level_per_eV_per_atom": 0.47, "mean_states_per_eV_per_atom_in_ranges_from_the_fermi_level": {"−1.5 to 0 eV": 1.52, "−0.3 to 0 eV": 0.6, "0 to 0.3 eV": 0.4, "0 to 1.5 eV": 0.32}, "shares_at_the_fermi_level_percent": {"Ni 3d": 46, "Cu 3d": 14, "Au 5d": 7, "the rest": 33}, "states_at_the_fermi_level_per_eV_per_atom_of_its_element": {"Ni 3d": 0.87, "Cu 3d": 0.13, "Au 5d": 0.14}}, "ground_state": {"method": "r²SCAN", "program": "our DFT code", "energy_above_hull_meV_per_atom": 67, "magnetic_order": "none"}, "notes_on_the_results": {"notes": ["Within 1.5 eV of the Fermi level the density of states, per eV and atom and averaged over about 0.1 eV, is highest (2.72) at −0.70 eV. It stays above half of that from −1.08 to −0.38 eV. Within 1.5 eV of the Fermi level it is lowest (0.28) at the upper end of that range."]}, "run_times": {"this_property": ["Our DFT code, r²SCAN single point with density of states (4 atoms, 11×11×11 k-mesh, 20×20×20 k-mesh for the density of states): 58 s on 4 vCPUs (Intel Xeon)."]}}